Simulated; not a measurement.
{"formula": "In2O3", "space_group": "Ia-3", "property": "point defect", "of": {"defect": "interstitial In"}, "method": {"name": "HSE06 supercell at one k-point, with the atoms relaxed from where r²SCAN left them after a search in PBEsol, and corrected for its size, with r²SCAN's changes of energy in a larger supercell of 160 atoms", "program": "VASP 6.6.1, with our DFT code for the band gap and the permittivities, and pydefect 0.10.1 for the correction", "known_error": "This sort of defect wasn't checked systematically, but donors' levels deeper than 0.1 eV were 0.3 eV from measured ones on average, and anion vacancies' 0.5 eV; those tests had no larger supercell and no relaxation in the hybrid."}, "notes": ["Charges from +3 to +1 were calculated, in a supercell of 80 atoms whose images lie 10.2 Å apart. There, at one mean-value k-point, away from Γ, VASP relaxed seven defect structures with PBEsol, and then, with r²SCAN, the best at each charge that the defect held. A relaxation stops, often at its first step in the second functional, once it is predicted to gain under 4 meV more in the first or 8 meV in the second, and that gain is counted. One that runs out of steps may have up to 50 meV left. The size correction (after Kumagai and Oba) uses a static permittivity of 10.5.", "Each charge's spin was chosen in PBEsol, at a k-point that splits degenerate levels, so a higher one may be the true one. Only its likeliest places were calculated, so a lower one may have been missed. Only the nearest neighbours are listed, so longer bonds may be left out.", "The remaining notes are on the crystal's structure and ground state.", "The gap of an oxide of Zn, Cd, In or tetravalent Sn in r²SCAN is often half the real one."], "caution": "Some of these results are doubtful; see the notes after them.", "structure": {"cell": {"a": 10.158}, "sites": [["In", "8a", 0, 0, 0], ["In", "24d", 0.2839, 0, 0.25], ["O", "48e", 0.0954, 0.1402, 0.6321]], "relaxed_in": "r²SCAN", "starting_structure": "a measured one from the Crystallography Open Database"}, "values": {"host_band_gap_eV": 2.6, "stable_charges": [3, 2, 1, 0], "further_charges_may_be_stable": true, "transition_levels": [{"charges": "+3/+2", "above_valence_band_eV": null, "below_conduction_band_eV": null}, {"charges": "+2/+1", "above_valence_band_eV": null, "below_conduction_band_eV": null}, {"charges": "+1/0", "above_valence_band_eV": null, "below_conduction_band_eV": null}]}, "ground_state": {"method": "r²SCAN", "program": "our DFT code", "energy_above_hull_meV_per_atom": 0, "magnetic_order": "none"}, "notes_on_the_results": {"notes": ["VASP then relaxed the perfect cell and three of the defect's structures in HSE06, on the same lattice. The perfect cell's atoms hardly moved. The valence-band top is the perfect cell's highest level, moved by r²SCAN's step from its k-point to the true top, and the gap of 2.6 eV is HSE06's by our DFT code.", "A carrier is widely spread in the hybrid. In so small a cell its exchange with itself and the size correction then make its level too deep, so that isn't settled.", "With r²SCAN, VASP also relaxed the states that are stable or nearly so in a larger supercell, of 160 atoms whose images lie 14.4 Å apart, and corrected them likewise. That changed their energies by −0.10 eV at +3, −0.11 eV at +2 and −0.15 eV at +1. HSE06 wasn't run in that cell, and its energies at those charges are given the same changes.", "As the Fermi level rises through the gap, the defect's charge goes from +3 to +2, then +1, then 0. (+3/+2) isn't settled, and came out 2.38 eV above the valence-band top and 0.22 eV below the conduction-band bottom. (+2/+1) isn't settled, and came out 2.56 eV above the valence-band top and 0.03 eV below the conduction-band bottom. (+1/0) is shallow: no supercell had that charge, and a hydrogen-like model with a calculated band mass of 0.21 free-electron masses binds it by roughly 0.026 eV. No negative state was found to be stable in the gap.", "Counting from the valence-band top, the study from r²SCAN's energies, in the same gap, has (+3/+2) at 2.48 eV; (+2/+1) not settled; (+1/0) not settled. Not all of that study's levels are settled.", "At a charge of +3, it has 6 O at 2.15 to 2.25 Å. At a charge of +2, with one unpaired electron, it has 6 O at 2.17 to 2.26 Å. At a charge of +1, it has 6 O at 2.18 to 2.28 Å.", "The defect's own relaxation in HSE06 gained 0.03 eV at +3, 0.02 eV at +2 and 0.02 eV at +1. At a charge of +2 and +1 a carrier has a wide orbital, which in so small a cell gains up to 0.12 eV too much by exchange with itself, so it may be bound that much less.", "The following capture's numbers are only for information, and aren't settled, since its level isn't. At a charge of +2 the defect can capture a hole from the valence-band top, which frees 2.38 eV. The atoms then move, by 0.5 amu^½ Å in mass-weighted distance, and give 0.30 eV to phonons, so the emission peaks at 2.08 eV. Of that relaxation, 0.26 eV is the correction for the cell's size, mostly for the ions' polarisation beyond it. The motion and its forces are only those within the cell. They relax too little within the cell for the phonons' energy to be told from noise, but by a classical estimate the band is 0.29 eV wide at half its height at 300 K. As it came, that energy is 57 meV, for a Huang–Rhys factor of 5.2, which is only for information. The two states' parabolas cross 3.6 eV up, which is the classical barrier to capture without light. Any error in HSE06's gap passes into these energies.", "No run was made at a charge of 0, so a deeper state there isn't ruled out. No run was made at a negative charge, since the search stops where PBEsol shows no level of the defect's own for more electrons, so such a state isn't ruled out.", "HSE06 often makes so wide a gap too narrow, by a few tenths of an eV or, in the widest, by over 2 eV, so levels may lie further from one edge or both than is given, and one just inside the true gap may be missed."]}, "run_times": {"this_property": ["Our DFT code, r²SCAN single point (40 atoms, 3×3×3 k-mesh): 7 s on 4 vCPUs (AMD EPYC).", "Our DFT code, HSE06 single point with band energies (40 atoms, 3×3×3 k-mesh, bands at 4 k-points): 1.7 min on 32 vCPUs (AMD EPYC).", "Our DFT code, r²SCAN single point with band energies (40 atoms, 32 k-points, bands at 4 k-points): 18 s on 4 vCPUs (AMD EPYC).", "Our DFT code, r²SCAN DFPT Γ-point phonons, permittivity and Born charges with their ground state (40 atoms, 3×3×3 k-mesh, 3×3×3 k-mesh for the density and further k-points of its own for the field's response): 2.6 min on 16 vCPUs (AMD EPYC).", "pydefect, finite-size charge corrections, 19 runs: 1 to 3 s each on 4 vCPUs, summing to 41 s.", "Its runs, timed or not, include those on the perfect crystal, and the semilocal search for the defect's structures."]}}